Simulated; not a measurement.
{"formula": "Sc2Fe", "space_group": "C2/m", "property": "magnetocrystalline anisotropy and orbital moments", "method": {"name": "r²SCAN with spin–orbit coupling, in the projected form, by second variation, summed by tetrahedra", "program": "dft", "known_error": "On 20 ferromagnetic metals in our tests, given their measured structures and orders, it had the measured easy direction for 16 and the anisotropy constant within a factor of two for 10, but another order can reverse its sign. r²SCAN has no unique form for spins that can tilt. On 60 random magnets with small cells, in the DFT code but with smearing, older PAW data and coarser k-meshes, the spin–orbit part in its multicollinear form, which we trust less, differed from the projected form's by a median of 21%, and had the other sign for 6. In the projected form, second variation came within 10% of self-consistent runs for 56 of the 58 of those that had both."}, "notes": ["These values belong to the calculated collinear order, which may well not be the real one, and another order would have others.", "The anisotropy is for 0 K, and includes the dipolar energy. We haven't tested the orbital moments against measurements.", "An element's sites are numbered as they come in the structure.", "The remaining notes are on the crystal's structure and ground state.", "r²SCAN puts the magnetic metals Cr, Fe and Co too low in energy beside many of their compounds, so one that has been made can seem unstable, most of all where that element is among its competing phases.", "r²SCAN can give a metal moments that are too large, or that the real one lacks, and can choose the wrong order."], "caution": "The crystal's structure or ground state is in some doubt; see the notes after the results.", "values": {"anisotropy_constant_MJ_per_m3": 0.095, "anisotropy_energy_meV_per_magnetic_atom": 0.036, "easy_axis": "[0.62 0 1]", "hard_axis": "[1 0 −1]", "direction_is_clear_of_the_k_point_error": true, "orbital_moments_μB": {"spins along [0.62 0 1]": {"Sc1": -0.01, "Fe": 0.045}, "spins along b": {"Sc1": -0.004, "Fe": 0.045}}}, "structure": {"cell": {"a": 11.151, "b": 3.476, "c": 7.631, "beta": 125.07}, "sites": [["Sc", "4i", 0.0857, 0, 0.369], ["Sc", "4i", 0.3293, 0, 0.9198], ["Fe", "4i", 0.3893, 0, 0.3347]], "relaxed_in": "r²SCAN", "starting_structure": "a guess, made by putting other elements into a known structure and scaling its cell"}, "ground_state": {"method": "r²SCAN", "program": "dft", "energy_above_hull_meV_per_atom": 117, "magnetic_order": "antiferromagnetic"}, "notes_on_the_results": {"notes": ["In the calculated order, spins are parallel out to 4.17 Å, and opposed in all of the Fe–Fe pairs at 4.53 Å and in none at 5.30 Å. The real crystal's pattern can be another.", "Spin–orbit coupling is added to the collinear state by second variation. In r²SCAN the spin moments within atomic spheres are Sc1 ±0.46, Sc2 ±0.12, Fe ±2.26 μB. The magnetic atoms are taken to be those of Fe.", "The easiest direction is [0.62 0 1]. Spins along b cost 0.0360 meV per magnetic atom more, and along [1 0 −1], the hardest, 0.1598. The barrier between the first two is K = 0.095 MJ/m³, to within about 0.004 from the k-points and how they are summed.", "In meV per magnetic atom, the energy along b less that along [0.62 0 1] is made of +0.0237 from spin–orbit coupling in second variation with smearing, −0.0030 from removing the smearing and +0.0153 from the dipolar fields between the atoms (without a sample's shape). Half the change in each element's spin–orbit energy is Sc +0.0017, Fe +0.0209. That splits what two elements cause together equally between them, and would add up to the first part if second order were exact.", "Orbital moments are means over a site's atoms, projected on orthogonalised (Löwdin) atomic orbitals, in second variation, and positive where parallel to the atom's spin.", "The dipolar part is summed over the spin density of the run without spin–orbit coupling. It leaves out each atom's field on itself, taking an atom to be all the points that lie nearest to it.", "In its projected form, r²SCAN sees the spin density only along the direction that is being tested, so a tilt of the spins away from that direction has no exchange field.", "The finest k-mesh has 1,200 points. The directions' energies are summed on it by tetrahedra, which have no smearing but converge more slowly with the k-mesh. The density, the spin and orbital moments and the elements' shares have a Gaussian smearing of 0.1 eV. The PAW data and the cutoff, of 561 eV, are the defaults of the DFT code.", "The remaining notes are on the crystal's structure and ground state.", "Another structure of this formula, one built by analogy in space group C2/m too but with its atoms arranged differently, lies 9 meV per atom below the crystal."]}, "run_times": {"this_property": ["r²SCAN single point (12 atoms, 150 k-points, spin-polarised): 25 s on 8 vCPUs (Intel Xeon).", "NumPy and SciPy, dipolar sum over the spin density: 3 s on 8 vCPUs (Intel Xeon).", "r²SCAN single point with force-theorem magnetic anisotropy, continued from the converged state (12 atoms, 150 k-points, 1,200-point k-mesh for the non-self-consistent bands, spin-polarised): 3.7 min on 8 vCPUs (Intel Xeon).", "Together these used 33 vCPU-minutes."]}}